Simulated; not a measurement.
{"formula": "NiRhSe6", "space_group": "P-1", "property": "electric field gradients and quadrupole couplings", "method": {"name": "r²SCAN", "program": "our DFT code", "known_error": "In our tests on 74 crystals, none a known magnet or with a U, 83 quadrupole couplings lay typically 10% from the measured ones, but small ones can be far off, and in four salts with nearly degenerate d orbitals Fe's Mössbauer splittings were mostly 1.6 to 3 times too large."}, "notes": ["The gradients are for atoms at rest. Vzz is the tensor's principal value of largest size. A coupling is the size of eQVzz/h, for the isotope's tabulated quadrupole moment Q (Stone, IAEA, INDC(NDS)-0833, 2021). A site's number counts its element's sites in the structure's order.", "The gradient at Ni is less sure than the known error says. In our repeats of gradients over 0.3 × 10²¹ V/m² that passed our other checks, our DFT code's and VASP's sizes differed by over a quarter at 17 of 48 sites of Ni and 12 of 44 of Ir, against 4% of all others.", "The gradients are those of the magnetic state, whose order, uneven filling of the orbitals or slight distortion can give a site a gradient or an asymmetry that the structure's symmetry forbids. Where it makes a site's atoms differ, the largest is given. An NQR line leaves out the hyperfine field of that order, which would split it.", "The remaining notes are on the crystal's structure and ground state.", "r²SCAN can choose the wrong magnetic order, or give one to a crystal that really has none."], "caution": "Some of these results are doubtful; see the notes after them.", "structure": {"cell": {"a": 5.79, "b": 5.815, "c": 5.981, "alpha": 100.57, "beta": 110.82, "gamma": 91.37}, "sites": [["Ni", "1a", 0, 0, 0], ["Rh", "1e", 0.5, 0.5, 0], ["Se", "2i", 0.0643, 0.3411, 0.8799], ["Se", "2i", 0.3215, 0.8622, 0.8794], ["Se", "2i", 0.4433, 0.3425, 0.5658]], "relaxed_in": "r²SCAN", "starting_structure": "a calculated one from the Alexandria database"}, "values": {"sites": {"Ni": {"Vzz_1e21_V_per_m2": -12.1, "asymmetry": 0.12, "Vzz_axis": "at 81° to its shortest bond (to Se)", "isotope": "61Ni", "quadrupole_coupling_size_MHz": 47.5, "highest_NQR_line_MHz": 23.8}, "Rh": {"Vzz_1e21_V_per_m2": 2.78, "asymmetry": 0.84}, "Se1": {"Vzz_1e21_V_per_m2": 37.4, "asymmetry": 0.65}, "Se2": {"Vzz_1e21_V_per_m2": 36.2, "asymmetry": 0.65}, "Se3": {"Vzz_1e21_V_per_m2": 34.2, "asymmetry": 0.08}}}, "ground_state": {"method": "r²SCAN", "program": "our DFT code", "energy_above_hull_meV_per_atom": 83, "magnetic_order": "antiferromagnetic"}, "notes_on_the_results": {"notes": ["By Löwdin's projections, Ni's d orbitals hold 8.84 electrons, and dxy + dx²−y² − (dxz + dyz)/2 − dz² is −0.67, with z along the axis of Vzz. These counts move charge from anions to cations, so they compare only between sites with like neighbours, and to about 0.03 electron. A positive imbalance makes Vzz more positive, but uneven p orbitals, which aren't counted, often outweigh it.", "Where the asymmetry is near 1, Vzz's sign and axis say little.", "The remaining notes are on the crystal's structure and ground state.", "In r²SCAN, a gap as narrow as this crystal's is often half the real one, or less."]}, "run_times": {"this_property": ["Our DFT code, r²SCAN single point with electric field gradients (16 atoms, 270 k-points, spin-polarised): 3.5 min on 16 vCPUs (AMD EPYC).", "Our DFT code, r²SCAN single point (16 atoms, 270 k-points, spin-polarised): 4.5 min on 16 vCPUs (AMD EPYC).", "Together these used 2.1 vCPU-hours."]}}